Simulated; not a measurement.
{"formula": "PdH", "space_group": "Fm-3m", "property": "surface energy and work function", "of": {"face": "(3 3 1)", "termination": "half a plane of H, with Pd at 0.47 Å beneath it as cut"}, "method": {"name": "r²SCAN on a slab", "program": "dft", "known_error": "In our r²SCAN tests, work functions were 0.2 eV too low on average and up to 0.7 (37 faces of 16 crystals), and five elements' mean surface energies within 21% of measurement; compounds' are untested."}, "notes": ["The surface stress is rough: in our test on one face of a metal, it went from 0.8 to 1.9 N/m with the mesh and the thickness.", "The cut leaves half of one plane on each side, and a face that ends in a whole plane can have very different values.", "The cut breaks 49.1 Pd–Pd (2.90 Å) and 38.2 Pd–H (2.05 Å) bonds per nm², for the two new faces together.", "The slab is bare and stoichiometric. A learned potential (PET-OMat) chose its cut and starting positions, from which r²SCAN relaxed it, with its middle held. A reconstruction may have been missed, and no other thickness was tried.", "The remaining notes are on the crystal's structure and ground state.", "A real form can lie above another if it is made at high pressure or temperature. DFT can also misrank two forms, as r²SCAN puts rutile above anatase, and hcp Co above bcc.", "The competing phase PdH in space group F-43m has its ions in tetrahedra, and isn't the usual form, which is rock salt."], "caution": "Some of these results are doubtful; see the notes after them.", "values": {"surface_energy_J_per_m2": 0.9, "work_function_eV": 4.99, "tensile_surface_stress_averaged_over_directions_N_per_m": 1.1, "outer_atoms_move_out_from_slab_middle_A": {"H": -0.27}}, "structure": {"cell": {"a": 4.101}, "sites": [["Pd", "4a", 0, 0, 0], ["H", "4b", 0.5, 0.5, 0.5]], "relaxed_in": "r²SCAN", "starting_structure": "a measured one from the Crystallography Open Database", "slab": {"atoms": 60, "thickness_A": 14.1, "surface_cell": {"a": 2.9, "b": 12.64, "gamma": 90.0}}}, "ground_state": {"method": "r²SCAN", "program": "dft", "energy_above_hull_meV_per_atom": 51, "magnetic_order": "none"}, "notes_on_the_results": {"notes": ["Relaxing moves H atoms by up to 1.8 Å, so the values are of a face that has rearranged, and may no longer end as it was cut.", "Relaxed in a learned potential, the crystal itself gains a little by distorting, which may have lowered this surface energy by up to 0.05 J/m².", "Another cut of this face gives 0.9 J/m², as the mean of its two sides.", "The remaining notes are on the crystal's structure and ground state.", "The crystal lies 51 meV per atom above another structure of this formula, one from OQMD in space group F-43m."]}, "run_times": {"this_property": ["The learned potential PET-OMat, first guess at the structure, which DFT may not use (2 atoms): 7 s on 4 vCPUs (AMD EPYC).", "The learned potential PET-OMat, screening and relaxations of candidate slabs, 4 runs (at most 112 atoms): from 43 s (1 face) to 2.7 min (7 faces) on 16 vCPUs (AMD EPYC), summing to 5.4 min.", "r²SCAN relaxation in a fixed cell, 4 runs (cell with vacuum): from 15 s (16 atoms, 169 k-points, 3 steps) to 70 s (30 atoms, 78 k-points, 5 steps) on 16 vCPUs, summing to 2.3 min.", "r²SCAN single point, 5 runs: from 15 s (4 atoms, 6,555 k-points) to 2.2 min (60 atoms, 95 k-points, cell with vacuum) on 16 vCPUs, summing to 4.4 min.", "r²SCAN single point, 3 runs: from 18 s (2 atoms, 11,552 k-points) to 36 s (2 atoms, 11,970 k-points) on 4 vCPUs (Intel Xeon), summing to 75 s.", "Together these used 3.3 vCPU-hours.", "These runs were for 4 cuts of its faces together."]}}